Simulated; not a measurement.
{"material": "amorphous SiO₂/largely crystalline HfO₂ with an oxide layer of B", "family": "dipole layers between amorphous silica and largely crystalline hafnia", "design": {"dopant": "B", "codopant": null, "share": 50}, "added_cations_1e14_per_cm2": {"B": 7.26}, "method": "Learned potentials made this structure. NEP89 quenched the two films, and PET-MAD relaxed them, and then, with every mass set to 25 u, melted the middle of the stack at 5000 K, held it at 3200 K for 4.5 ps, cooled it to 1400 K in 9 ps and then to 100 K, and relaxed it. r²SCAN at 500 eV (PAW, Γ point, dipole correction) then relaxed it for up to 12 steps, towards 0.12 eV/Å. Atoms tagged 0 stayed where the potentials put them, and those tagged 2 moved as one body. A threshold shift is the vacuum step of a blank, which is the same stack with a layer of HfO₂, less this stack's.", "check_against_measurements": "This method missed its check: for six elements, differences between mean shifts were 0.32 V off, where 0.25 was allowed and predicting no change gives 0.44. That supports a large change's direction, and not its size. The other quantities are unchecked. No measured shift was compared for B.", "limits": "There is no silicon channel, gate metal or fixed charge, and the layer was put at the interface by hand. The potentials have no explicit long-range electrostatics. PET-MAD's energies favour large dipoles more than r²SCAN's do, so it probably exaggerates differences between layers. The slab's free faces can set its gap.", "note": "This is one small glass. Its step scatters by about 0.8 V from glass to glass, so only the mean of many is a prediction. A state's shares are as the DFT code divides it among the atoms, and another division would give other shares.", "caution": "Some of these results are doubtful; see the notes after them.", "zero_of_the_shifts": "The blank only adds HfO₂ to HfO₂, which should shift nothing, yet its vacuum step lies 0.26 ± 0.05 V from that of the stack with no layer, for an unknown cause. So the zero of these shifts is unsure by about that much, and those from the blank were mostly more negative than the measured ones. This layer's mean shift is negative from the blank and positive from the stack with no layer, so the calculation doesn't show which way it moves a threshold.", "threshold_shift_of_all_cells_V": {"mean": -0.07, "standard_error": 0.08, "cells": 127, "mean_from_the_stack_with_no_layer": 0.189}, "r2SCAN": {"vacuum_step_hafnia_less_silica_eV": -0.114, "slab_gap_eV": 4.218, "highest_filled_state_shares": {"Si": 0.0, "O": 0.95, "Hf": 0.05, "B": 0.0}, "lowest_empty_state_shares": {"Si": 0.01, "O": 0.43, "Hf": 0.56, "B": 0.0}, "threshold_shift_V": -1.395, "largest_force_left_eV_per_angstrom": 0.058, "dopants": {"B": {"effective_coordination_number": 2.81, "oxygen_bond_angstrom": 1.356, "share_of_its_oxygens_on_Si": 0.37, "share_of_its_oxygens_on_Hf": 0.53}}, "Si_O_Si_bridges": 44, "oxygens_on_one_Si": 8, "O_O_bonds": 0}, "structure_from_the_learned_potentials": {"cell_angstrom": [10.5, 10.5, 29.0], "elements": "Si O O O O O O Si O Si O O Si O Si Si O O O O O O O Si O Si Si Si O Si O O Si O Si O O O Si Si O O O O O O Si Si O O O O O O Si Si O O O O O Si Si O O O O Si O Si O Si O Hf Hf O Hf Hf Hf O O Hf Hf O O Hf Hf O Hf O O O O O O O Hf O Hf Hf O O O Hf O O O O O O Hf O O Hf O O O Hf O O O Hf O O O Hf O Hf O O O O O O O Hf Hf O Hf Hf O O O O B O O O O B O B O B O B O O B O B B O O", "tags": "00010101010100010110011010101001110000010110100111100011001011001011111012222121222122121121212221111221221122111111122222211221112121211221211111111111111111111111", "positions_angstrom": [[4.192, 7.309, 6.432], [10.113, 2.678, 7.108], [5.676, 0.878, 5.31], [4.507, 6.619, 15.81], [7.445, 2.252, 6.815], [5.505, 7.263, 13.433], [2.158, 2.069, 6.586], [6.195, 8.015, 12.166], [2.629, 6.923, 6.204], [1.208, 2.401, 12.642], [1.363, 6.406, 8.532], [2.975, 8.451, 13.097], [7.486, 5.762, 8.766], [6.693, 7.176, 8.653], [5.198, 10.013, 6.129], [8.358, 0.333, 9.967], [8.448, 8.192, 6.565], [7.536, 5.168, 10.227], [9.598, 5.475, 11.739], [10.499, 6.681, 6.165], [5.989, 3.708, 5.442], [3.673, 2.44, 10.75], [2.038, 7.71, 10.683], [3.377, 1.341, 7.382], [0.581, 9.096, 12.385], [1.363, 6.176, 6.904], [10.097, 10.331, 12.601], [5.959, 2.256, 6.192], [6.374, 9.538, 12.669], [1.162, 3.162, 7.268], [6.44, 9.789, 7.15], [3.131, 4.904, 14.75], [2.36, 6.332, 9.863], [9.438, 0.09, 11.146], [8.837, 1.728, 7.412], [5.156, 6.067, 6.072], [8.263, 9.516, 8.968], [6.666, 4.734, 7.812], [5.213, 7.354, 9.27], [0.654, 5.274, 12.08], [4.788, 8.552, 5.526], [5.33, 1.568, 12.602], [4.005, 6.172, 9.796], [4.737, 2.256, 7.292], [7.008, 0.704, 10.793], [1.644, 3.34, 8.823], [6.424, 5.077, 6.218], [6.593, 0.617, 12.356], [9.114, 9.909, 13.836], [2.752, 2.416, 13.156], [0.701, 3.931, 13.052], [8.926, 6.031, 8.083], [8.643, 1.626, 9.02], [3.774, 10.405, 6.798], [3.804, 1.647, 12.168], [7.996, 5.609, 11.708], [4.245, 7.67, 8.029], [7.83, 5.786, 5.717], [5.438, 8.096, 10.71], [1.404, 4.589, 6.581], [1.169, 6.57, 12.916], [1.709, 7.965, 12.241], [8.938, 6.659, 6.572], [8.978, 0.225, 6.8], [0.306, 1.185, 13.189], [2.813, 1.052, 8.879], [1.671, 5.156, 10.82], [2.311, 2.27, 9.86], [1.165, 2.148, 11.021], [5.897, 6.767, 14.947], [7.583, 7.169, 11.945], [8.029, 9.513, 7.358], [2.773, 8.675, 17.504], [9.572, 1.539, 23.264], [4.324, 9.373, 22.163], [0.826, 7.934, 23.687], [6.073, 1.538, 23.264], [1.186, 2.176, 17.596], [9.572, 6.789, 23.262], [4.362, 9.41, 20.063], [2.574, 8.256, 21.87], [7.822, 9.376, 22.166], [2.574, 6.785, 23.26], [9.34, 8.595, 18.238], [0.82, 5.493, 23.629], [0.823, 4.122, 22.161], [10.011, 7.394, 19.752], [7.818, 5.495, 23.636], [1.978, 9.933, 16.318], [0.444, 0.234, 17.392], [7.824, 2.688, 23.69], [10.24, 1.998, 19.083], [6.074, 3.008, 21.874], [10.248, 6.111, 15.303], [7.824, 7.937, 23.69], [4.322, 7.934, 23.688], [7.822, 4.125, 22.164], [2.411, 5.81, 16.723], [1.091, 4.56, 15.706], [6.032, 10.441, 19.516], [7.903, 9.639, 20.069], [2.573, 3.006, 21.869], [4.321, 2.684, 23.688], [7.412, 8.218, 17.572], [7.818, 0.246, 23.638], [9.561, 0.286, 21.679], [7.997, 0.701, 18.057], [1.375, 6.814, 19.496], [0.826, 2.684, 23.688], [2.569, 0.281, 21.678], [2.56, 5.046, 19.436], [0.688, 9.28, 19.992], [3.974, 6.591, 19.263], [4.416, 2.404, 17.456], [2.82, 3.404, 18.156], [0.401, 4.143, 17.481], [9.344, 5.968, 18.709], [0.824, 9.372, 22.162], [9.572, 8.26, 21.875], [6.068, 0.285, 21.678], [0.82, 0.243, 23.631], [4.323, 4.123, 22.161], [2.57, 5.531, 21.677], [5.277, 1.619, 19.018], [4.314, 4.236, 20.09], [6.073, 6.786, 23.263], [6.067, 5.534, 21.676], [5.98, 5.282, 19.533], [2.937, 1.03, 17.197], [8.306, 3.583, 17.456], [4.324, 0.243, 23.634], [1.138, 2.613, 15.644], [6.074, 8.259, 21.875], [4.346, 3.028, 15.528], [9.561, 5.535, 21.677], [9.469, 4.038, 19.07], [9.666, 0.042, 19.172], [9.573, 3.01, 21.875], [2.573, 1.536, 23.261], [2.879, 8.237, 19.366], [4.323, 5.492, 23.633], [7.203, 4.559, 12.64], [7.666, 4.23, 20.047], [0.819, 4.241, 20.086], [3.403, 5.851, 15.81], [5.014, 4.088, 13.481], [8.044, 0.306, 15.741], [2.9, 10.284, 14.567], [6.758, 6.91, 18.801], [3.078, 9.814, 13.325], [6.965, 7.66, 15.723], [4.178, 3.908, 14.57], [7.607, 1.162, 13.512], [8.239, 0.309, 14.387], [5.991, 9.478, 17.791], [6.265, 4.607, 13.63], [6.564, 5.286, 14.786], [0.662, 8.452, 15.475], [7.585, 1.041, 16.816], [5.933, 4.046, 17.782], [0.184, 7.304, 15.387], [7.025, 3.32, 17.314], [3.291, 0.091, 12.191], [6.657, 2.097, 16.662]]}, "structure_after_r2SCAN": {"cell_angstrom": [10.5, 10.5, 29.0], "elements": "Si O O O O O O Si O Si O O Si O Si Si O O O O O O O Si O Si Si Si O Si O O Si O Si O O O Si Si O O O O O O Si Si O O O O O O Si Si O O O O O Si Si O O O O Si O Si O Si O Hf Hf O Hf Hf Hf O O Hf Hf O O Hf Hf O Hf O O O O O O O Hf O Hf Hf O O O Hf O O O O O O Hf O O Hf O O O Hf O O O Hf O O O Hf O Hf O O O O O O O Hf Hf O Hf Hf O O O O B O O O O B O B O B O B O O B O B B O O", "tags": "00010101010100010110011010101001110000010110100111100011001011001011111012222121222122121121212221111221221122111111122222211221112121211221211111111111111111111111", "positions_angstrom": [[4.192, 7.309, 6.432], [10.113, 2.678, 7.108], [5.676, 0.878, 5.31], [4.682, 6.752, 15.765], [7.445, 2.252, 6.815], [5.604, 7.242, 13.356], [2.158, 2.069, 6.586], [6.241, 8.059, 12.116], [2.629, 6.923, 6.204], [1.287, 2.466, 12.647], [1.363, 6.406, 8.532], [3.131, 8.527, 12.963], [7.486, 5.762, 8.766], [6.693, 7.176, 8.653], [5.198, 10.013, 6.129], [8.395, 0.329, 9.964], [8.448, 8.192, 6.565], [7.576, 5.192, 10.232], [9.719, 5.626, 11.628], [10.499, 6.681, 6.165], [5.989, 3.708, 5.442], [3.742, 2.529, 10.67], [2.112, 7.737, 10.612], [3.377, 1.341, 7.382], [0.724, 9.18, 12.32], [1.363, 6.176, 6.904], [10.201, 10.382, 12.548], [5.959, 2.256, 6.192], [6.359, 9.573, 12.66], [1.162, 3.162, 7.268], [6.44, 9.789, 7.15], [3.316, 5.08, 14.608], [2.413, 6.342, 9.826], [9.53, 0.123, 11.093], [8.837, 1.728, 7.412], [5.156, 6.067, 6.072], [8.263, 9.516, 8.968], [6.666, 4.734, 7.812], [5.213, 7.354, 9.27], [0.746, 5.352, 12.028], [4.788, 8.552, 5.526], [5.407, 1.653, 12.55], [4.056, 6.149, 9.766], [4.737, 2.256, 7.292], [7.054, 0.678, 10.791], [1.644, 3.34, 8.823], [6.424, 5.077, 6.218], [6.628, 0.642, 12.35], [9.193, 9.924, 13.743], [2.849, 2.498, 13.086], [0.761, 4.013, 12.997], [8.926, 6.031, 8.083], [8.643, 1.626, 9.02], [3.774, 10.405, 6.798], [3.89, 1.734, 12.087], [8.114, 5.718, 11.66], [4.245, 7.67, 8.029], [7.83, 5.786, 5.717], [5.437, 8.124, 10.686], [1.404, 4.589, 6.581], [1.299, 6.637, 12.861], [1.831, 8.031, 12.173], [8.938, 6.659, 6.572], [8.978, 0.225, 6.8], [0.369, 1.246, 13.171], [2.813, 1.052, 8.879], [1.766, 5.166, 10.79], [2.352, 2.295, 9.85], [1.239, 2.176, 11.029], [6.057, 6.846, 14.884], [7.66, 7.274, 11.84], [8.029, 9.513, 7.358], [2.981, 8.87, 17.358], [9.813, 1.758, 23.06], [4.565, 9.591, 21.959], [1.066, 8.152, 23.484], [6.314, 1.756, 23.061], [1.403, 2.378, 17.418], [9.813, 7.007, 23.059], [4.603, 9.606, 19.859], [2.815, 8.475, 21.667], [8.062, 9.594, 21.962], [2.814, 7.004, 23.056], [9.574, 8.794, 18.029], [1.06, 5.712, 23.426], [1.064, 4.341, 21.958], [10.233, 7.596, 19.557], [8.059, 5.714, 23.433], [2.19, 10.118, 16.188], [0.65, 0.439, 17.207], [8.065, 2.906, 23.486], [10.477, 2.197, 18.913], [6.314, 3.227, 21.671], [10.373, 6.34, 15.207], [8.065, 8.156, 23.487], [4.563, 8.153, 23.485], [8.062, 4.344, 21.961], [2.535, 6.0, 16.559], [1.223, 4.752, 15.532], [6.272, 10.623, 19.325], [8.146, 9.803, 19.871], [2.814, 3.224, 21.666], [4.562, 2.903, 23.485], [7.658, 8.4, 17.361], [8.059, 0.465, 23.435], [9.802, 0.505, 21.476], [8.22, 0.959, 17.946], [1.591, 7.012, 19.313], [1.066, 2.903, 23.484], [2.809, 0.5, 21.474], [2.782, 5.254, 19.241], [0.927, 9.485, 19.793], [4.192, 6.798, 19.074], [4.628, 2.593, 17.304], [3.03, 3.615, 17.949], [0.579, 4.32, 17.293], [9.575, 6.164, 18.524], [1.064, 9.591, 21.958], [9.812, 8.479, 21.671], [6.309, 0.504, 21.475], [1.06, 0.462, 23.428], [4.564, 4.342, 21.958], [2.81, 5.75, 21.474], [5.496, 1.795, 18.846], [4.541, 4.437, 19.882], [6.314, 7.004, 23.06], [6.308, 5.753, 21.473], [6.197, 5.479, 19.331], [3.148, 1.22, 17.02], [8.517, 3.77, 17.283], [4.564, 0.462, 23.43], [1.34, 2.808, 15.455], [6.315, 8.477, 21.672], [4.512, 3.179, 15.366], [9.801, 5.754, 21.474], [9.682, 4.23, 18.9], [9.896, 0.25, 19.002], [9.813, 3.228, 21.671], [2.814, 1.755, 23.058], [3.094, 8.433, 19.224], [4.563, 5.711, 23.429], [7.455, 4.671, 12.678], [7.882, 4.435, 19.849], [1.054, 4.441, 19.881], [3.562, 6.01, 15.686], [5.19, 4.228, 13.337], [8.215, 0.357, 15.683], [3.124, 10.381, 14.421], [6.98, 7.1, 18.578], [3.236, 9.894, 13.186], [7.155, 7.79, 15.536], [4.342, 4.071, 14.426], [7.666, 1.174, 13.481], [8.342, 0.331, 14.327], [6.271, 9.691, 17.58], [6.439, 4.704, 13.59], [6.68, 5.343, 14.782], [0.861, 8.653, 15.319], [7.777, 1.204, 16.7], [6.147, 4.22, 17.59], [0.341, 7.519, 15.281], [7.239, 3.496, 17.125], [3.388, 0.177, 12.044], [6.884, 2.262, 16.47]]}, "notes_on_the_results": {"known_limit": "The melt's height was fixed by an assumed volume for each oxide, mostly near its crystal's, so the added thickness largely repeats that input, and says little about which volumes suit a glass. Also, the blank's own HfO₂ opens about two Si–O–Si bridges a cell, and leaves about four more oxygens on one Si, so a gain in bridges against the blank needn't mean that a layer makes any. "}, "run_times": ["melt and quench of 2 cells with the learned potential PET-MAD, 64 runs (164 atoms): 2,351 to 4,803 s each on 4 vCPUs (AMD EPYC, Intel Xeon).", "r²SCAN relaxation, 128 runs (164 atoms): 96 to 655 s each on 16 vCPUs (AMD EPYC, Intel Xeon).", "HSE06 single point, 4 runs (164 atoms): 414 to 902 s each on 16 vCPUs (AMD EPYC, Intel Xeon)."]}